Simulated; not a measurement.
{"formula": "Na3PtGa3O8", "space_group": "R-3m", "property": "electric field gradients and quadrupole couplings", "method": {"name": "r²SCAN", "program": "dft", "known_error": "In our tests on 74 crystals, 83 quadrupole couplings of various elements lay typically 10% from the measured ones, and within 25% four times in five, though small ones can be far off."}, "notes": ["The gradients are for atoms at rest. Vzz is the tensor's principal value of largest size. A coupling is the size of eQVzz/h, for the isotope's tabulated quadrupole moment Q (Stone, IAEA, INDC(NDS)-0833, 2021). A site's number counts its element's sites in the structure's order.", "Spin–orbit coupling is left out, which can move the gradients at and beside Pt. In our tests it moved some heavy elements' by next to nothing, and Bi's in Bi₂Se₃ by over half.", "The remaining notes are on the crystal's structure and ground state.", "In our tests on compounds of Rh, Ir, Pd, Pt or Au with oxygen or a halogen, the gap in r²SCAN was typically 30 to 50% narrower than HSE06's, which may itself be too wide.", "With spin–orbit coupling a gap in r²SCAN is usually too narrow, so it needn't be nearer the real one than the gap without."], "structure": {"cell": {"a": 5.996, "c": 16.063}, "sites": [["Na", "9d", 0.5, 0, 0.5], ["Pt", "3a", 0, 0, 0], ["Ga", "9e", 0.5, 0, 0], ["O", "6c", 0, 0, 0.2672], ["O", "18h", 0.1657, 0.8343, 0.6029]], "relaxed_in": "r²SCAN", "starting_structure": "a calculated one from the Alexandria database"}, "values": {"sites": {"Na": {"Vzz_1e21_V_per_m2": -1.03, "asymmetry": 0.41, "isotope": "23Na", "quadrupole_coupling_size_MHz": 2.59, "highest_NQR_line_MHz": 1.33}, "Pt": {"Vzz_1e21_V_per_m2": null}, "Ga": {"Vzz_1e21_V_per_m2": 3.08, "asymmetry": 0.25, "Vzz_axis": "along c", "isotope": "69Ga", "quadrupole_coupling_size_MHz": 12.7, "highest_NQR_line_MHz": 6.44}, "O1": {"Vzz_1e21_V_per_m2": -2.79, "asymmetry": 0.0, "isotope": "17O", "quadrupole_coupling_size_MHz": 1.72, "highest_NQR_line_MHz": 0.517}, "O2": {"Vzz_1e21_V_per_m2": 8.3, "asymmetry": 0.52, "isotope": "17O", "quadrupole_coupling_size_MHz": 5.14, "highest_NQR_line_MHz": 1.47}}}, "ground_state": {"method": "r²SCAN", "program": "dft", "energy_above_hull_meV_per_atom": 0, "magnetic_order": "none"}, "notes_on_the_results": {"notes": ["In 10²¹ V/m², Vzz comes out as −1.23 (asymmetry 0.00) at Pt. That isn't given as a value, since it's what is left of large parts that cancel, on which our codes have disagreed.", "By Löwdin's projections, Ga's p orbital along the axis of Vzz holds 0.43 electrons, and the two across it 0.44 each on average. These counts move charge from anions to cations, so they compare only between sites with like neighbours, and to about 0.03 electron. In our tests an imbalance of under 0.2 electron followed the gradient poorly."]}, "run_times": {"this_property": ["r²SCAN single point with electric field gradients (15 atoms, 245 k-points): 22 s on 4 vCPUs (Intel Xeon).", "r²SCAN single point (15 atoms, 245 k-points): 22 s on 4 vCPUs (Intel Xeon).", "Together these used 2.9 vCPU-minutes."]}}